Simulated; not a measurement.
{"formula": "Ce4FeBi2", "space_group": "I4/mmm", "property": "optical response and colour of a metal", "method": {"name": "r²SCAN+rVV10", "program": "dft", "known_error": "In our tests on 21 metals, its reflectance near 633 nm missed the measured one by 4 percentage points in the median, but by 19 to 28 in copper, TiN and AuAl₂, and in an earlier test by 38 in VN."}, "notes": ["The spectrum is that of independent particles, without local fields or spin–orbit coupling. The free electrons' damping isn't calculated, but taken as 0.1 eV. The transitions between bands are smeared by 0.1 eV, and their lifetimes, which would smooth peaks and dips, are left out.", "A reflectance is a flat surface's at normal incidence, and the colour is that of its mirror reflection in daylight. They and ε are means over polarisations. The film is free-standing and has that mean ε, and the sunlight is AM1.5G. The sphere is far smaller than the wavelength, and a value for a range is a mean over photon energy.", "These are the figures of the magnetic order that is given, and can change much with that order. The plasma energy and colour can be far off if the moments are false. Correlation, which makes the electrons of a narrow f band heavier, is left out, so the real plasma energies are probably lower. r²SCAN+rVV10 misplaces the f levels of Ce, so the transitions from or to them are unreliable.", "The lowest plasmon is taken as the first energy at which ε₁ rises through zero with an ε₂ under 2, or under 5 if that zero is sharp. The strongest peak of energy loss can lie far higher. Over 8 eV ε₁ often grazes zero, so the plasmon can be many eV wide, and another zero could have counted. Its energy hasn't been tested against measurement.", "The remaining notes are on the crystal's structure and ground state.", "r²SCAN leaves the 4f electron of trivalent Ce at the Fermi level, which can make an insulator a metal. A partly filled 4f shell has several states in r²SCAN, and a calculation can end in one that is up to 0.1 eV per atom above the lowest.", "r²SCAN+rVV10 can give a metal moments that are too large, or that the real one lacks, and can choose the wrong order."], "structure": {"cell": {"a": 4.781, "c": 17.828}, "sites": [["Ce", "4c", 0, 0.5, 0], ["Ce", "4e", 0, 0, 0.1695], ["Fe", "2a", 0, 0, 0], ["Bi", "4e", 0, 0, 0.358]], "relaxed_in": "r²SCAN+rVV10", "starting_structure": "a calculated one from the Alexandria database"}, "values": {"unscreened_plasma_energy_of_free_electrons_eV": 2.28, "least_unscreened_plasma_energy_over_polarisations_eV": 1.53, "polarisation_of_plasmon_and_onset": "across c", "lowest_plasmon_eV": 11.18, "interband_onset_eV": null, "reflectance_percent": {"450 nm": 47, "550 nm": 46, "633 nm": 43, "650 nm": 43}, "permittivity_at_633_nm": {"ε1": 12, "ε2": 15}, "interband_ε2": {"0.5 eV": 41, "0.75 eV": 24, "1 eV": 16, "1.25 eV": 9.5, "1.5 eV": 10, "2 eV": 15, "3 eV": 16, "5 eV": 11}, "colour_CIELAB": {"L*": 73, "a*": -2, "b*": -2, "C*": 3}, "sunlight_absorbed_by_an_opaque_piece_percent": 55, "daylight_through_a_10_nm_film_percent": 25, "width_of_hyperbolic_range_eV": 0.0, "absorption_of_a_small_sphere_in_water_um2_per_um3": {"400 to 700 nm": 10, "700 to 1350 nm": 5.4}, "mean_interband_ε2_from_800_to_2500_nm": 18}, "ground_state": {"method": "r²SCAN+rVV10", "program": "dft", "energy_above_hull_meV_per_atom": 0, "magnetic_order": "ferromagnetic"}, "notes_on_the_results": {"notes": ["The free electrons' plasma energy is 2.28 eV (2.6 across c and 1.5 along c). The plasmon is given for light polarised across c, where the crystal conducts best. That polarisation's ε₁ first rises through zero at 0.97 eV, but with an ε₂ of 18 that is too damped to count as a plasmon. The lowest zero that is sharp, or has little loss, is the plasmon at 11.18 eV.", "Up to 8 eV, the mean ε₂ of the transitions between bands has a local peak of 18 at 2.6 eV. For light polarised across c, the ε₂ of the transitions between bands is already over 1 at 0.3 eV, the lowest energy that is looked at, so no onset is given. A clear window, in which it stays under 1 just above the plasmon, is looked for only where the plasmon lies under 5 eV.", "At 633 nm, depending on the polarisation, it reflects 45% across c and 40% along c, a contrast of 4 points by the unrounded values.", "Between 0.5 and 5 eV, a small sphere of it in water absorbs with its most prominent peak at 1.15 eV, where its cross-section for each volume is 7.2 μm² per μm³ and ε is 4.0 + 13i for the polarisation that absorbs most. By 5 eV that cross-section has risen further, to 50. The sphere's plasmon needs ε₁ near −3.5 and a small ε₂.", "From 3.69 eV to 4.46 eV, ε₁ is negative for one polarisation and positive for another, and that is the widest of several such stretches. But to count as hyperbolic it has to be larger in size than ε₂ in both, and no such range is 0.05 eV wide. Within that stretch it comes nearest at 4.20 eV, where ε is −1.7 + 13i across c and 1.4 + 11i along c."]}, "run_times": {"this_property": ["r²SCAN+rVV10 single point with independent-particle optics (7 atoms, 512 k-points, 109 empty bands, k·p interpolation between the k-points, spin-polarised): 12 min on 16 vCPUs (Intel Xeon)."]}}